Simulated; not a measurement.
{"step": "Ni(CH2CHCH2)(Cp)* + H* → Ni(Cp)* + CH3CHCH2*", "abbreviations": {"Cp": "cyclopentadienyl, C5H5"}, "face": "NiAl(110)", "about": "Part of a network of reactions for the thermal atomic layer deposition of NiAl on itself. The slab was cut from the crystal at rev-vdW-DF2's lattice (a = 2.881 Å), and is 6.2 Å thick, with its lowest 50% of atoms held and Al and Ni outermost. In rev-vdW-DF2 it had the lowest surface energy of 8 endings of 5 low-index faces that aren't polar, each in its smallest cell, at chemical potentials midway between those of the film's equilibria with its two neighbouring solids. In rev-vdW-DF2's tests of this slab with Cl, CO and an adatom, a finer k-mesh than the energies' moved an energy of adsorption by up to 0.02 eV (1.2%), a wider cell (where the site was the same) by 0.01 eV (1.1%), and more held layers by 0.04 eV (2.9%), where the percentages are of those energies' mean size.", "method": "Plane-wave PAW DFT in our DFT code. rev-vdW-DF2 made the structures and vibrations, from starts that learned potentials proposed, and r²SCAN+rVV10, optB88-vdW and RPBE are single points on those structures. optB88-vdW is close kin to rev-vdW-DF2, so their agreement shows little, and RPBE has no dispersion, so it binds large fragments too weakly. A star marks what is adsorbed. Each fragment is alone in its cell on a clean face, where a film that grows is crowded and rough. Energies are electronic, with no zero-point energy unless they say so. The slab is Al32Ni32, with its lowest 32 atoms held, in a cell of 0.94 nm² by 27.5 Å, with a dipole correction. Its k-mesh is 2×2 shifted for structures and 3×3 for energies, which are extrapolated from a Gaussian smearing of 0.2 eV. Each energy had a search for lower electronic states. rev-vdW-DF2's also tested for a magnet, and the other methods have spin only where it found one. Wavenumbers are with the slab held still, so by the reduced mass the stretch of a bond to one of its atoms is too low, by up to about half where that atom is much the lighter. Reactants and products are each at their lowest found, and apart, from runs that aren't among those timed here. For a metal complex that any cycle doses, a whole silane, H2, O2, O3 and N2O, that is only among the forms in which it lands from the gas. Atoms count as bonded within 1.22 times the sum of their covalent radii plus 0.1 Å, and hollows of different stacking aren't told apart.", "search": "The learned potential PET-MAD began 64 scans, and refined the lowest. Another learned potential climbed from 32 copies of the lowest tops. DFT tried 3 of the lowest paths, and a lower one may exist. Moves between sites and conformers are taken to be faster than the step. One calculator jumped between all these structures, which is the likely cause of any warning on its trajectory's energy.", "known_errors": ["Against 15 barriers of small molecules on Ru, Rh, Ir and NiAl, derived from measurements (three are those of functionals that match molecular beams, one of them RPBE), the mean absolute error was 0.41 eV (46% of the mean size) in rev-vdW-DF2, 0.50 (55%) in r²SCAN+rVV10, 0.35 (39%) in optB88-vdW and 0.16 (18%) in RPBE. On average rev-vdW-DF2 put the 7 from the gas 0.56 eV (77%) too low, the 5 splittings on the surface 0.29 eV (31%) too low and the 3 recombinations 0.28 eV (22%) too high. In rev-vdW-DF2, 29 differences between them of over 0.2 eV (0.87 on average) were 58% off, and 86% had the right sign. So rev-vdW-DF2 missed our pass mark (0.2 eV and 25%, with differences under 50% off and 85% right in sign). RPBE met it. Trends between faces are barely tested. No measured case had a halogen, a precursor or a large ligand, or was on Mo or a silicide.", "In all 26 whole reactions that were checked against tabulated enthalpies (of metal halides, carbonyls and RuO₄), all four methods put the way from the gaseous precursor to the film too far uphill, by a mean 1.6 to 1.9 eV a molecule (47% to 57% of the mean size). Their spread doesn't show this error, and how it's shared among the steps is unknown.", "A random 162 steps were searched again on PET-MAD alone, about three times as hard and from another seed. In rev-vdW-DF2 its top was over 0.1 eV lower (about 14% of a typical barrier) in 24, and that much higher in 11. Only 10 of the lower ones were converged saddles that lead to the products, and those were at most 0.5 eV lower.", "As a test of the program alone, VASP made r²SCAN+rVV10 single points on the same structures for 1099 steps of smaller fragments without spin. Its barriers differed from our DFT code's by a mean 0.004 eV (0.6% of their mean size), and by at most 0.03."], "outcome": "On the lowest proposed path DFT couldn't converge this step's saddle, so the barrier is only an estimate, which may be too high or too low. The top is no stationary point: DFT relaxed it with its reacting coordinates held where PET-MAD's path was highest, and with springs on any other bond within the adsorbate that was about to part. Its distances from the slab were held too, as a first relaxation slid away from that point or was otherwise unsound. ", "reaction_energy_eV": {"rev-vdW-DF2": -1.52, "r²SCAN+rVV10": -1.56, "optB88-vdW": -1.51, "RPBE": -1.08, "range": "0.48 eV, 34% of their mean size (0.05 eV without RPBE)", "signs": "agree"}, "in_rev-vdW-DF2": {"apart": {"Ni(CH2CHCH2)(Cp)*": "no bond to the slab", "H*": "H to 1 Al and 2 Ni", "Ni(Cp)*": "Ni to 2 Al and 2 Ni", "CH3CHCH2*": "C to 1 Ni (×2)"}, "at_the_top": {"bonds_to_the_slab_Å": {"H11–Al(s)": [2.03], "H20–Ni(s)": [1.68, 1.69], "H20–Al(s)": [1.94]}, "own_bonds_Å": {"Ni1–C2": 2.0, "Ni1–C5": 1.96, "C2–C5": 1.42, "Ni1–C7": 2.01, "C5–C7": 1.42, "Ni1–C10": 2.16, "Ni1–C12": 2.09, "C10–C12": 1.42, "Ni1–C14": 2.08, "C12–C14": 1.44, "Ni1–C16": 2.07, "C14–C16": 1.42, "Ni1–C18": 2.1, "C10–C18": 1.42, "C16–C18": 1.44}, "bader_charge_e": -0.52, "bader_charges_e": {"Ni1": 0.56, "C2": -0.13, "C5": -0.08, "C7": -0.13, "C10": -0.14, "C12": -0.11, "C14": -0.1, "C16": -0.11, "C18": -0.12}, "work_function_eV": {"clean": 4.89, "with_it": 4.04}, "d_band_centre_of_the_bonded_atoms_when_clean_eV": -1.53, "largest_move_of_a_slab_atom_Å": 0.12, "wavenumbers_cm-1": "124i 27 27 44 74 99 112 133 146 249 298 327 375 399 443 480 541 566 574 605 694 732 774 807 815 823 852 869 885 894 898 929 991 1000 1004 1025 1040 1072 1117 1135 1179 1203 1237 1329 1331 1366 1389 1418 1452 1464 2990 3006 3016 3069 3077 3086 3100 3130 3140 3151"}}, "notes": ["Ni(CH2CHCH2)(Cp)* is taken as it lands from the gas, with no full bond from its Ni to the slab. A form with one may be much lower, and may be the one in which it lands on another face."], "run_times": ["a search for a fragment's poses with the learned potential PET-MAD (83 atoms): 592 s on 16 vCPUs (AMD EPYC).", "a search for a step's saddles with the learned potential PET-MAD (84 atoms): 3,774 s on 16 vCPUs (AMD EPYC).", "rev-vdW-DF2 search for a saddle and its ends in our DFT code, with the learned potential PET-MAD choosing the steps (84 atoms): 3,401 s on 16 vCPUs (Intel Xeon).", "rev-vdW-DF2 relaxation of a slab in our DFT code (64 atoms): 23 s on 16 vCPUs (AMD EPYC).", "rev-vdW-DF2 single point on a slab in our DFT code, with a search for lower electronic states, 3 runs (64 to 84 atoms): 13 to 286 s each on 16 vCPUs (AMD EPYC).", "r²SCAN+rVV10 single point on a slab in our DFT code, with a search for lower electronic states, 2 runs (64 to 84 atoms): 83 to 150 s each on 16 vCPUs (AMD EPYC).", "optB88-vdW single point on a slab in our DFT code, with a search for lower electronic states, 2 runs (64 to 84 atoms): 24 to 70 s each on 16 vCPUs (AMD EPYC).", "RPBE single point on a slab in our DFT code, with a search for lower electronic states, 2 runs (64 to 84 atoms): 21 to 45 s each on 16 vCPUs (AMD EPYC).", "searches for saddles and their ends with a learned potential, and not DFT (84 atoms): 21 s on one shared H100.", "rev-vdW-DF2 relaxation of a held top in our DFT code, with the learned potential PET-MAD choosing the steps (84 atoms): 98 s on 16 vCPUs (AMD EPYC).", "rev-vdW-DF2 force constants of an adsorbate by finite differences in our DFT code, 4 runs (84 atoms): 385 to 535 s each on 16 vCPUs (AMD EPYC)."]}